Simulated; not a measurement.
{"formula": "Ag3NbSe2S2", "space_group": "Cmm2", "property": "point defect", "of": {"defect": "Nb on Ag's site", "site": ["Ag", "2a", 0, 0, 0]}, "method": {"name": "HSE06 supercell at one k-point, with the atoms held where r²SCAN+rVV10 left them after a search in PBEsol, and corrected for its size", "program": "VASP 6.6.1, with our DFT code for the band gap and the permittivities, and pydefect 0.10.1 for the correction"}, "notes": ["Charges from +4 to −2 were calculated, in a supercell of 48 atoms whose images lie 10.7 Å apart. There, at one mean-value k-point, away from Γ, VASP relaxed 26 defect structures with PBEsol, and then, with r²SCAN+rVV10, the best at each charge that the defect held. A relaxation stops, often at its first step in the second functional, once it is predicted to gain under 4 meV more in the first or 8 meV in the second, and that gain is counted. One that runs out of steps may have up to 50 meV left. The size correction (after Kumagai and Oba) uses a static permittivity of 5.5 to 5.7 by axis. Of two sites it is on the one that is lowest at a charge of +4, by 0.25 eV in PBEsol. Its other charges were started only there, and on another site its levels may differ.", "VASP then ran HSE06 on five of the defect's structures and on the perfect cell, with the atoms held. Those are the states that were stable in r²SCAN or might become so, with any other spin that lay lowest in PBEsol but that neither of the two could hold, and the hybrid hasn't tested any other charge. The valence-band top is the perfect cell's highest level, moved by r²SCAN's step from its k-point to the true top, and the gap of 2.3 eV is HSE06's by our DFT code.", "Where Nb has a partly filled d or f shell, its levels are less sure, since its structures and spins come from semilocal functionals, and a hybrid too can misplace such a shell.", "Each charge's spin was chosen at a k-point that splits degenerate levels, and in PBEsol unless another came close there, so a higher one may be the true one. Only the nearest neighbours are listed, so longer bonds may be left out.", "The remaining notes are on the crystal's structure and ground state.", "r²SCAN+rVV10 puts Cu's and Ag's filled d levels too high, so such a compound's gap is typically 0.6 to 1.1 eV too narrow, and can close."], "structure": {"cell": {"a": 8.347, "b": 8.773, "c": 6.051}, "sites": [["Ag", "2a", 0, 0, 0], ["Ag", "4c", 0.25, 0.25, 0.4981], ["Nb", "2a", 0, 0, 0.4995], ["Se", "4d", 0.2452, 0, 0.7348], ["S", "4e", 0, 0.2163, 0.2748]], "relaxed_in": "r²SCAN+rVV10", "starting_structure": "a calculated one from the Open Quantum Materials Database"}, "values": {"host_band_gap_eV": 2.28, "stable_charges": [1, 0, -1], "transition_levels": [{"charges": "+1/0", "above_valence_band_eV": 0.73, "below_conduction_band_eV": 1.55}, {"charges": "0/-1", "above_valence_band_eV": 2.08, "below_conduction_band_eV": 0.21}]}, "ground_state": {"method": "r²SCAN+rVV10", "program": "our DFT code", "energy_above_hull_meV_per_atom": 60, "magnetic_order": "none"}, "notes_on_the_results": {"notes": ["As the Fermi level rises through the gap, the defect's charge goes from +1 to 0, then −1. (+1/0) lies 0.73 eV above the valence-band top and 1.55 eV below the conduction-band bottom. (0/−1) lies 2.08 eV above the valence-band top and 0.21 eV below the conduction-band bottom.", "Counting from the valence-band top, the study from r²SCAN+rVV10's energies, in the same gap, has (+1/0) at 0.78 eV; (0/−1) at 1.95 eV.", "At a charge of +1, with one unpaired electron and 84% of the atoms' spin on three Nb, it has 2 S at 2.38 Å, 2 Se at 2.51 Å and 2 Nb at 2.99 to 3.07 Å, where Ag had 2 S at 2.52 Å, 2 Se at 2.60 Å and 2 Nb at 3.03 Å. At a charge of 0, it has 2 S at 2.38 Å, 2 Se at 2.51 Å and 2 Nb at 2.99 to 3.07 Å, where Ag had 2 S at 2.52 Å, 2 Se at 2.60 Å and 2 Nb at 3.03 Å. At a charge of −1, with one unpaired electron and 68% of the atoms' spin on one Nb, it has 2 S at 2.38 Å, 2 Se at 2.52 Å and 2 Nb at 2.99 to 3.08 Å, where Ag had 2 S at 2.52 Å, 2 Se at 2.60 Å and 2 Nb at 3.03 Å."], "on_the_method": {"known_error": "This sort of defect wasn't checked systematically, but donors' levels deeper than 0.1 eV were 0.3 eV from measured ones on average, and anion vacancies' 0.5 eV."}}, "run_times": {"this_property": ["Our DFT code, r²SCAN single point, 2 runs (8 atoms): 8 s (48 k-points) and 15 s (180 k-points) on 4 vCPUs (AMD EPYC).", "Our DFT code, r²SCAN single point with band energies, 3 runs (8 atoms, 48 k-points): from 15 s (bands at 7 k-points) to 20 s (bands at 70 k-points) on 4 vCPUs (AMD EPYC), summing to 52 s.", "Our DFT code, HSE06 single point with band energies (8 atoms, 54 k-points, bands at 4 k-points): 70 s on 16 vCPUs (AMD EPYC).", "Our DFT code, r²SCAN single point with band energies (8 atoms, 108 k-points, bands at 4 k-points): 11 s on 4 vCPUs (AMD EPYC).", "Our DFT code, r²SCAN DFPT Γ-point phonons, permittivity and Born charges with their ground state (8 atoms, 105 k-points, further k-points of its own for the field's response): 35 s on 16 vCPUs (AMD EPYC).", "pydefect, finite-size charge corrections, 28 runs: 2 to 3 s each on 4 vCPUs, summing to 58 s.", "Its runs, timed or not, include those on the perfect crystal, and the semilocal search for the defect's structures."]}}